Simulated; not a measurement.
{"formula": "BaPdP2", "space_group": "Cmcm", "property": "Bader charges", "method": {"name": "r²SCAN, with Bader's analysis of the density", "program": "our DFT code", "known_error": "In our tests on over 100 crystals, our DFT code's and VASP's mean charges of an element differed by 0.01 e in the median, and by about 0.3 e at most, in perchlorates, where our DFT code's match a calculation with all the electrons."}, "notes": ["Sites are numbered by element in the order of the structure's list, and are given only where an element's atoms differ by 0.05 e or more.", "A Bader charge is not an oxidation state: in a salt it's usually smaller, and in an alloy it also counts how the atoms share the space.", "Our own script averages the atoms' charges, and gives any maximum of the density on a bond between two like atoms of a non-metal or metalloid to those atoms.", "Electrons between the atoms, as in an electride, count as an atom's unless the density has a maximum there."], "values": {"mean_charges_e": {"Ba": 1.31, "Pd": -0.21, "P": -0.55}, "charges_of_unlike_sites_e": {"P1": -0.73, "P2": -0.37}, "mean_basin_volumes_Å3": {"Ba": 24.3, "Pd": 18.3, "P": 21.2}}, "structure": {"cell": {"a": 4.63, "b": 16.819, "c": 4.368}, "sites": [["Ba", "4c", 0, 0.104, 0.25], ["Pd", "4c", 0, 0.3109, 0.25], ["P", "4c", 0, 0.4659, 0.25], ["P", "4c", 0, 0.7512, 0.25]], "relaxed_in": "r²SCAN", "starting_structure": "a calculated one from the Alexandria database"}, "ground_state": {"method": "r²SCAN", "program": "our DFT code", "energy_above_hull_meV_per_atom": 118, "magnetic_order": "none"}, "notes_on_the_results": {"notes": ["The remaining notes are on the crystal's structure and ground state.", "The crystal lies 118 meV per atom above another structure of this formula, one from our own calculations in space group Cmcm too but with its atoms arranged differently."]}, "run_times": {"this_property": ["Our DFT code, r²SCAN single point with Bader charges (8 atoms, 512 k-points): 30 s on 4 vCPUs (Intel Xeon)."]}}